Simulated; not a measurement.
{"molecule": "GaMeBr", "what": "The cross section and rate for the ionisation of bromo(methyl)gallium by electrons, with its polarisability, in the gas", "formula": "CH3BrGa", "ligands": {"Me": "methyl"}, "about": "Each species is calculated as one molecule in vacuum, in its lowest form found. Molecules are chosen to fill series, and some have never been made.", "series": ["The ions of MMeBr, in the gas", "The ions of GaBrX, in the gas", "The ions of GaMeX, in the gas", "The ions of GaMeₙBr, in the gas", "The ions of GaMe₂₋ₙBrₙ, in the gas", "The ions of GaMeBrₙ, in the gas"], "method": {"structure": "The lowest form found of the neutral, a doublet, from starts that the learned potential OrbMol-v2 proposed. It was relaxed in ωB97X-D3(BJ), in PySCF.", "cross_section": "The binary-encounter-Bethe (BEB) model of Kim and Rudd (Phys. Rev. A 50, 3954), a formula with no fitted constant, on the binding and kinetic energies of Hartree–Fock orbitals from PySCF 2.15.1. Those are in def2-TZVP. The level with the largest share (98%) of the orbital that ωB97X-D3(BJ)'s ion lacks is moved to ωB97M-V's vertical ionisation energy, as is any that lies above that, and the others keep Hartree–Fock's energies, which are often too deep. The rates depend strongly on those levels, so they're rougher than the peak. It's the total over all the ions that a collision gives, but leaves out excitation followed by autoionisation. Orbitals of like energies are listed together. Atoms beyond Ne have that basis uncontracted, and SBKJC core potentials, after Huo and Kim (Chem. Phys. Lett. 319, 576). Ionisation from those cores is left out.", "on_G₀W₀'s_levels": "The same sum, on ωB97X-D3(BJ)'s orbitals in that basis, with their binding energies from PySCF's G₀W₀ (density-fitted, by analytic continuation), and with no level moved. Each estimates a band of the photoelectron spectrum, without spin–orbit coupling, though beyond about 20 eV a real band often breaks up into satellites. Levels that DFT puts deeper than 40 eV only keep DFT's energies, and are marked so. A level's make-up is Löwdin's, in the free atoms' orbitals. Each spin has levels of its own, which only roughly stand for the ion's multiplets.", "dipole_and_polarisability": "ωB97M-V without its VV10 term, in PySCF, with all electrons in x2c-TZVPPall and diffuse functions. The polarisability is the electronic part alone, from the dipole in small static fields."}, "checks_against_measurements": ["On 13 measured peak cross sections of main-group molecules (etchants, CO2 and halides of Si, Ga, Ge and Sn), BEB on Hartree–Fock's levels is off by a mean of 1.54 Å² (20.6%), and it misses the limits that were set beforehand (20% in values, 50% in their differences, and 85% of those with the right sign). Its mean signed error is -9.8%, and its largest is 3.71 Å². Its differences between related molecules are 38% off, and 10 of the 11 that are clearly not zero have the right sign. On those 13, BEB on G₀W₀'s levels is off by 22.7%, and misses the limits too. On 7 more (alcohols, oxides of nitrogen and C2H2), which are too few to judge, the two are off by 12.5% and 20.6%, or 16.1% and 19.5% with a rough value for SiMe4.", "The rates, and the cross sections away from the peak, aren't checked.", "On 240 measured photoelectron bands up to 20 eV, of 50 small closed-shell molecules with no metal (matched in order), G₀W₀ is off by a mean of 0.24 eV (1.6%) and at most 1.0 eV, which passes the limit of 3% that was set beforehand. On 58 measured first bands of closed shells, many with heavy atoms, G₀W₀ is off by a mean of 0.15 eV (1.3%) and at most 0.5 eV, which passes the limit of 3% that was set beforehand. Radicals' aren't checked.", "On 16 measured polarisabilities (of hydrides, halides, three metallocenes and OsO4), ωB97M-V is off by a mean of 0.31 Å³ (3.6%), which passes the limit of 6% that was set beforehand, as do its trends. It had no case like this one, so this counts as unchecked."], "vertical_ionisation_energy_eV": {"ωB97M-V": 7.98, "PBE0-D3(BJ)": 7.97, "r²SCAN-D4": 8.04, "B2GP-PLYP-D3(BJ)": 7.91, "CCSD(T)": 7.93}, "Hartree–Fock_orbitals_[binding_eV,kinetic_eV,electrons]": [[8.5, 23.9, 1, "moved to the ionisation energy"], [10.8, 23.4, 1], [11.1, 17.8, 2], [11.1, 20.4, 2], [12.1, 25.7, 1], [14.2, 21.7, 1], [15.4, 22.4, 1], [15.5, 25.7, 4], [25.3, 35.9, 1], [25.8, 38.2, 1], [27.2, 19.8, 2], [32.6, 350.1, 10], [123.8, 166.7, 6], [179.8, 88.6, 2], [305.5, 435.9, 2]], "BEB_cross_section_Å²": {"8 eV": 0.00284, "10 eV": 0.279, "12 eV": 0.857, "15 eV": 2.31, "20 eV": 4.83, "30 eV": 7.83, "50 eV": 9.99, "70 eV": 10.2, "100 eV": 9.71, "200 eV": 7.54, "500 eV": 4.47, "1000 eV": 2.76}, "its_peak": {"eV": 65, "Å²": 10.2}, "BEB_rate_coefficient_for_Maxwellian_electrons_m³_per_s": {"kT = 2 eV": {"value": 4.8e-16, "with_the_methods'_highest_and_lowest_ionisation_energies": [4.7e-16, 5e-16]}, "kT = 3 eV": {"value": 3.2e-15, "with_the_methods'_highest_and_lowest_ionisation_energies": [3.2e-15, 3.3e-15]}, "kT = 5 eV": {"value": 1.8e-14, "with_the_methods'_highest_and_lowest_ionisation_energies": [1.8e-14, 1.8e-14]}, "kT = 10 eV": {"value": 8.2e-14, "with_the_methods'_highest_and_lowest_ionisation_energies": [8.2e-14, 8.3e-14]}}, "on_G₀W₀'s_levels": {"G₀W₀_levels_[binding_eV,kinetic_eV,electrons,make-up]": [[8.0, 26.7, 1, "32% Ga 4p, 28% Ga 4s"], [10.4, 21.8, 1, "85% Br 4p"], [10.6, 18.4, 2, "94% Br 4p"], [10.6, 20.5, 1, "87% Br 4p"], [10.7, 25.0, 1, "54% Br 4p, 27% C 2p"], [11.4, 27.2, 1, "50% Br 4p, 32% C 2p"], [13.7, 24.3, 1, "31% C 2p, 31% Ga 4s"], [14.5, 22.7, 1, "36% Ga 4s, 28% C 2p"], [14.6, 26.5, 4, "55% C 2p, 34% H 1s"], [22.6, 47.5, 2, "48% C 2s, 36% H 1s"], [23.4, 62.0, 2, "74% Br 4s"], [26.7, 312.8, 2, "88% Ga 3d"], [26.7, 348.6, 8, "98% Ga 3d"], [105.7, 165.6, 6, "100% Ga 3p", "DFT's"], [156.6, 87.9, 2, "99% Ga 3s", "DFT's"], [279.7, 435.5, 2, "99% C 1s", "DFT's"]], "BEB_cross_section_Å²": {"10 eV": 0.248, "12 eV": 1.04, "15 eV": 2.64, "20 eV": 5.35, "30 eV": 8.56, "50 eV": 10.8, "70 eV": 11.0, "100 eV": 10.4, "200 eV": 8.15, "500 eV": 4.88, "1000 eV": 3.03}, "its_peak": {"eV": 64, "Å²": 11.0}, "BEB_rate_coefficient_for_Maxwellian_electrons_m³_per_s": {"kT = 2 eV": 5.3e-16, "kT = 3 eV": 3.6e-15, "kT = 5 eV": 2e-14, "kT = 10 eV": 9e-14}, "agreement": "Its first level, at 8.04 eV, is 1% above ωB97M-V's vertical ionisation energy without its spin–orbit shift. Its peak is 8% above that on Hartree–Fock's levels, and its rate at kT = 3 eV is 12% above theirs."}, "in_ωB97M-V": {"dipole_moment_D": 2.7, "mean_polarisability_Å³": 10.7}, "atoms_in_ωB97X-D3(BJ)_Å": "Ga 0.000 0.000 0.000; C -0.788 0.371 -1.793; H -1.867 0.214 -1.718; H -0.371 -0.356 -2.494; H -0.578 1.384 -2.133; Br -0.419 -2.128 0.826", "run_times": ["ωB97X-D3(BJ) relaxations of a neutral species, with its vibrations, and its single points in four functionals and with spin–orbit coupling, and its ions at that structure, its Hartree–Fock orbitals and its dipole in small fields, in PySCF (6 atoms): 483 s on 4 vCPUs (Intel Xeon).", "ωB97X-D3(BJ) single points of a neutral and its cation, with the neutral's Hartree–Fock orbitals and G0W0 levels, in PySCF (6 atoms): 74 s on 4 vCPUs (AMD EPYC)."]}